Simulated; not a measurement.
{"step": "CH3CH2CH2* → CH3CHCH2* + H*", "face": "tetragonal WSi₂(112)", "about": "Part of a network of reactions for the thermal atomic layer deposition of WSi2 on itself. The slab was cut from the crystal at rev-vdW-DF2's lattice (a = 3.226, c = 7.858 Å), and is 8.4 Å thick, with its lowest 57% of atoms held and Si outermost. In rev-vdW-DF2 it had the lowest surface energy of 19 endings of 9 low-index faces that aren't polar, each in its smallest cell, at chemical potentials midway between those of the film's equilibria with its two neighbouring solids. In rev-vdW-DF2's tests of this slab with Cl, CO and an adatom, a finer k-mesh than the energies' moved an energy of adsorption by up to 0.005 eV (0.3%), a wider cell (where the site was the same) by 0.04 eV (2.4%), and more held layers by 0.09 eV (5.5%), where the percentages are of those energies' mean size. Its outer atoms shift off their symmetric places, in patterns that lie within 0.02 eV a cell of one another. The film is taken to be this form of the crystal, though it may grow in another, or be amorphous.", "method": "Plane-wave PAW DFT in our DFT code. rev-vdW-DF2 made the structures and vibrations, from starts that learned potentials proposed, and r²SCAN+rVV10, optB88-vdW and RPBE are single points on those structures. optB88-vdW is close kin to rev-vdW-DF2, so their agreement shows little, and RPBE has no dispersion, so it binds large fragments too weakly. A star marks what is adsorbed. Each fragment is alone in its cell on a clean face, where a film that grows is crowded and rough. Energies are electronic, with no zero-point energy unless they say so. The slab is W24Si60, with its lowest 48 atoms held, in a cell of 1.24 nm² by 25 Å, with a dipole correction. Its k-mesh is 2×2 shifted for structures and 3×3 for energies, which are extrapolated from a Gaussian smearing of 0.2 eV. Each energy had a search for lower electronic states. rev-vdW-DF2's also tested for a magnet, and the other methods have spin only where it found one. Wavenumbers are with the slab held still, so by the reduced mass the stretch of a bond to one of its atoms is too low, by up to about half where that atom is much the lighter. Reactants and products are each at their lowest found, and apart, from runs that aren't among those timed here. Atoms count as bonded within 1.22 times the sum of their covalent radii plus 0.1 Å, and hollows of different stacking aren't told apart.", "search": "The learned potential PET-MAD began 18 scans and 40 guesses with the bonds half made, and refined the lowest, which it also tried at 24 other places. Another learned potential climbed from 32 copies of the lowest tops. DFT tried 4 of the lowest paths, and a lower one may exist. Moves between sites and conformers are taken to be faster than the step. One calculator jumped between all these structures, which is the likely cause of any warning on its trajectory's energy.", "known_errors": ["Against 15 barriers of small molecules on Ru, Rh, Ir and NiAl, derived from measurements (three are those of functionals that match molecular beams, one of them RPBE), the mean absolute error was 0.41 eV (46% of the mean size) in rev-vdW-DF2, 0.50 (55%) in r²SCAN+rVV10, 0.35 (39%) in optB88-vdW and 0.16 (18%) in RPBE. On average rev-vdW-DF2 put the 7 from the gas 0.56 eV (77%) too low, the 5 splittings on the surface 0.29 eV (31%) too low and the 3 recombinations 0.28 eV (22%) too high. In rev-vdW-DF2, 29 differences between them of over 0.2 eV (0.87 on average) were 58% off, and 86% had the right sign. So rev-vdW-DF2 missed our pass mark (0.2 eV and 25%, with differences under 50% off and 85% right in sign). RPBE met it. Trends between faces are barely tested. No measured case had a halogen, a precursor or a large ligand, or was on Mo or a silicide.", "A random 162 steps were searched again on PET-MAD alone, about three times as hard and from another seed. In rev-vdW-DF2 its top was over 0.1 eV lower (about 14% of a typical barrier) in 24, and that much higher in 11. Only 10 of the lower ones were converged saddles that lead to the products, and those were at most 0.5 eV lower.", "As a test of the program alone, VASP made r²SCAN+rVV10 single points on the same structures for 1099 steps of smaller fragments without spin. Its barriers differed from our DFT code's by a mean 0.004 eV (0.6% of their mean size), and by at most 0.03."], "outcome": "The top is a saddle that was converged on DFT's forces, with a negative curvature along its mode. DFT relaxations from its two sides gave the structures before and after it. Those could stop at 0.05 eV/Å, so either may be a shelf and no true minimum.", "top_above_the_reactants_eV": {"rev-vdW-DF2": 1.74, "r²SCAN+rVV10": 1.85, "optB88-vdW": 1.78, "RPBE": 1.9, "range": "0.16 eV, 9% of their mean size (0.11 eV without RPBE)"}, "reaction_energy_eV": {"rev-vdW-DF2": 0.19, "r²SCAN+rVV10": 0.12, "optB88-vdW": 0.22, "RPBE": 0.34, "range": "0.22 eV, 101% of their mean size (0.10 eV without RPBE)", "signs": "agree"}, "rates": {"about": "By transition-state theory, at kT/h over the highest in free energy of the top and the two sides, with no tunnelling, diffusion or count of equivalent paths. Where two fragments meet, a constant is per site, and is to be multiplied by both coverages. The adsorbate's atoms vibrate harmonically on a rigid slab, with imaginary modes and those under 50 cm⁻¹ raised to that, which understates the entropy of what is loosely bound.", "°C": [200, 300, 400], "forward": {"rev-vdW-DF2_zero_point_change_to_the_top_eV": -0.19, "rev-vdW-DF2_prefactor_over_the_top_at_300_°C_per_s": "1.2e+13", "log10_rate_constant_per_s": {"rev-vdW-DF2": [-3.6, -0.6, 1.5], "r²SCAN+rVV10": [-4.7, -1.5, 0.7], "optB88-vdW": [-3.9, -0.9, 1.3], "RPBE": [-5.2, -1.9, 0.4], "range": [1.6, 1.3, 1.1], "range_without_RPBE": [1.1, 0.9, 0.8]}}, "backward": {"rev-vdW-DF2_zero_point_change_to_the_top_eV": -0.08, "rev-vdW-DF2_prefactor_over_the_top_at_300_°C_per_s": "8.8e+13", "log10_rate_constant_per_s": {"rev-vdW-DF2": [-1.8, 1.0, 3.0], "r²SCAN+rVV10": [-3.8, -0.6, 1.6], "optB88-vdW": [-1.9, 0.9, 2.9], "RPBE": [-1.9, 0.9, 3.0], "range": [2.0, 1.6, 1.4], "range_without_RPBE": [2.0, 1.6, 1.4]}}}, "in_rev-vdW-DF2": {"apart": {"CH3CH2CH2*": "C to 1 Si", "CH3CHCH2*": "C to 1 Si (×2)", "H*": "H to 1 Si"}, "along_the_path": {"before": {"eV_against_the_top_on_the_structures_mesh": -1.72, "parting_C4–H5_Å": 1.11, "bonded": "C to 1 Si"}, "top": {"eV_against_the_top_on_the_structures_mesh": 0.0, "parting_C4–H5_Å": 2.02, "bonded": "C to 1 Si; H to 1 Si"}, "after": {"eV_against_the_top_on_the_structures_mesh": -0.06, "parting_C4–H5_Å": 2.8, "bonded": "C to 1 Si; H to 1 Si"}}, "at_the_top": {"bonds_to_the_slab_Å": {"C1–Si(s)": [2.1], "H5–Si(s)": [1.58]}, "own_bonds_Å": {"C1–C4": 1.41, "C4–C7": 1.48}, "bader_charge_e": -0.7, "bader_charges_e": {"C1": -0.39, "C4": -0.02, "C7": 0.01}, "work_function_eV": {"clean": 4.63, "with_it": 3.98}, "largest_move_of_a_slab_atom_Å": 0.49, "wavenumbers_cm-1": "375i 67 84 101 119 156 238 391 416 689 729 849 894 936 955 981 1155 1203 1330 1365 1405 1421 1457 1597 2892 2932 2983 3010 3058 3075", "structure_Å": "C1 0.00 0.00 2.11; H2 0.17 1.05 2.40; H3 -1.01 -0.36 2.32; C4 1.06 -0.89 2.37; H5 1.52 -1.58 0.53; H6 0.83 -1.95 2.51; C7 2.44 -0.42 2.64; H8 2.54 -0.13 3.71; H9 2.65 0.49 2.05; H10 3.20 -1.18 2.43; Si(s) -0.11 0.27 0.03; Si(s) 0.75 -2.51 -0.48"}}, "run_times": ["a search for a fragment's poses with the learned potential PET-MAD (94 atoms): 702 s on 16 vCPUs (Intel Xeon).", "a search for a step's saddles with the learned potential PET-MAD (94 atoms): 1,075 s on 16 vCPUs (AMD EPYC).", "rev-vdW-DF2 search for a saddle and its ends in our DFT code, with the learned potential PET-MAD choosing the steps, 2 runs (94 atoms): 350 to 625 s each on 16 vCPUs (AMD EPYC).", "rev-vdW-DF2 relaxation of a slab in our DFT code (84 atoms): 26 s on 16 vCPUs (AMD EPYC).", "rev-vdW-DF2 single point on a slab in our DFT code, with a search for lower electronic states, 3 runs (84 to 94 atoms): 16 to 246 s each on 16 vCPUs (AMD EPYC).", "r²SCAN+rVV10 single point on a slab in our DFT code, with a search for lower electronic states, 2 runs (84 to 94 atoms): 82 to 106 s each on 16 vCPUs (AMD EPYC).", "optB88-vdW single point on a slab in our DFT code, with a search for lower electronic states, 2 runs (84 to 94 atoms): 29 to 64 s each on 16 vCPUs (AMD EPYC, Intel Xeon).", "RPBE single point on a slab in our DFT code, with a search for lower electronic states, 2 runs (84 to 94 atoms): 19 to 52 s each on 16 vCPUs (AMD EPYC).", "searches for saddles and their ends with a learned potential, and not DFT (94 atoms): 14 s on one shared H100.", "rev-vdW-DF2 force constants of an adsorbate by finite differences in our DFT code, 2 runs (94 atoms): 377 to 421 s each on 16 vCPUs (AMD EPYC)."]}